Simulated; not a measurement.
{"formula": "MgPtGa5", "space_group": "P4/mmm", "property": "plasma frequency and Fermi velocity", "method": {"name": "r²SCAN", "program": "The DFT code and BoltzTraP2 26.3.1", "known_error": "In our tests on 28 metals, its plasma frequencies missed the measured ones by 13% in the median and were mostly too high, most of all in the magnets Fe and FeSn, at 1.7 and 2.6 times the measured."}, "notes": ["BoltzTraP2 interpolated the bands from 168 irreducible k-points. The sums over the Fermi surface are at 300 K, without spin–orbit coupling. The plasma frequency is Drude's, unscreened. All electrons are taken to have one mean free path λ, which isn't calculated. Correlations that make electrons heavier are left out."], "structure": {"cell": {"a": 4.409, "c": 6.332}, "sites": [["Mg", "1a", 0, 0, 0], ["Pt", "1b", 0, 0, 0.5], ["Ga", "1c", 0.5, 0.5, 0], ["Ga", "4i", 0, 0.5, 0.2825]], "relaxed_in": "r²SCAN", "starting_structure": "a calculated one from the Alexandria database"}, "values": {"plasma_frequency_eV": 6.62, "rms_fermi_velocity_1e5_m_per_s": 9.77, "resistivity_times_mean_free_path_1e-16_ohm_m2": 11.6, "lowest_plasma_frequency_eV": 6.58, "highest_plasma_frequency_eV": 6.65, "resistivity_times_mean_free_path_along_best_axis_1e-16_ohm_m2": 11.0, "resistivity_times_mean_free_path_along_worst_axis_1e-16_ohm_m2": 11.9}, "ground_state": {"method": "r²SCAN", "program": "dft", "energy_above_hull_meV_per_atom": 107, "magnetic_order": "none"}, "notes_on_the_results": {"notes": ["The plasma frequency is 6.65 eV in the ab plane and 6.58 along c, with a root mean square of 6.62. On their own k-mesh, these sums have 0.31 states per eV and atom at the Fermi level.", "The resistivity times λ is 11.9 × 10⁻¹⁶ Ω m² in the ab plane and 11.0 along c, with a harmonic mean of 11.6."]}, "run_times": {"this_property": ["r²SCAN single point with band energies, 2 runs (7 atoms, 392 k-points): 6 s (bands at 72 k-points) and 11 s (bands at 168 k-points) on 4 vCPUs (AMD EPYC).", "r²SCAN single point with band energies (7 atoms, 392 k-points, bands at 320 k-points): 6 s on 16 vCPUs (AMD EPYC).", "BoltzTraP2, band interpolation and Boltzmann transport, 2 runs (7 atoms, 5 bands): 8 s (168 irreducible k-points) and 9 s (72 irreducible k-points) on 4 vCPUs (AMD EPYC).", "Together these used 3.9 vCPU-minutes."]}}